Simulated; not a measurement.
{"formula": "TaRhGa2", "space_group": "P4/mmm", "property": "Bader charges", "method": {"name": "r²SCAN, with Bader's analysis of the density", "program": "our DFT code", "known_error": "In our tests on over 100 crystals, our DFT code's and VASP's mean charges of an element differed by 0.01 e in the median, and by about 0.3 e at most, in perchlorates, where our DFT code's match a calculation with all the electrons."}, "notes": ["A Bader charge is not an oxidation state: in a salt it's usually smaller, and in an alloy it also counts how the atoms share the space.", "Our own script averages the atoms' charges, and gives any maximum of the density on a bond between two like atoms of a non-metal or metalloid to those atoms.", "Electrons between the atoms, as in an electride, count as an atom's unless the density has a maximum there.", "The values leave out spin–orbit coupling."], "values": {"mean_charges_e": {"Ta": 0.56, "Rh": -0.76, "Ga": 0.1}, "mean_basin_volumes_Å3": {"Ta": 16.6, "Rh": 16.6, "Ga": 13.1}}, "structure": {"cell": {"a": 2.951, "c": 6.83}, "sites": [["Ta", "1a", 0, 0, 0], ["Rh", "1b", 0, 0, 0.5], ["Ga", "2h", 0.5, 0.5, 0.2773]], "relaxed_in": "r²SCAN", "starting_structure": "a calculated one from the Alexandria database"}, "ground_state": {"method": "r²SCAN", "program": "our DFT code", "energy_above_hull_meV_per_atom": 104, "magnetic_order": "none"}, "run_times": {"this_property": ["Our DFT code, r²SCAN single point with Bader charges (4 atoms, 3,388 k-points): 32 s on 4 vCPUs (Intel Xeon)."]}}